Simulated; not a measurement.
{"formula": "NaSm3GeS7", "space_group": "P6_3", "property": "elastic stiffness", "method": {"name": "r²SCAN, from the stresses under strains of about 1% with the atoms relaxed, at 0 K", "program": "our DFT code", "known_error": "In our tests of r²SCAN on semiconductors and insulators without moments, the bulk modulus was typically 6% from the measured one (167 crystals), and the shear modulus 4%, mostly too high (57)."}, "notes": ["The constants are the independent ones, in Voigt's notation, with x along a and y in the plane of a and b.", "The first three moduli are a polycrystal's, as Hill's means of Reuss's and Voigt's bounds, and they give the sound speeds and the Debye temperature. The hydrostatic bulk modulus is a single crystal's, in the limit of zero pressure. The minimum conductivity is Cahill's estimate of what vibrations alone would carry in the same solid fully disordered, at high temperature, and isn't the crystal's.", "An elastically stable crystal can still have unstable vibrations.", "With 4f held in the core, any softening from those electrons' order or their response to a strain is left out. In our tests on 19 such crystals of trivalent lanthanides, eight of them elements, the bulk modulus was typically 4% from the measured one.", "The remaining notes are on the crystal's structure and ground state.", "Sm is calculated as trivalent, with its 4f electrons held in the core, so their moment and levels are left out. Its PAW file is pslibrary's, regenerated with an added f projector that was set by agreement with VASP.", "Sm's empty 4f level may really lie below the conduction band, and narrow the gap.", "The gap in r²SCAN is usually too narrow, unless a real 4f level lies inside it."], "values": {"bulk_modulus_GPa": 67.9, "shear_modulus_GPa": 35.2, "young_modulus_GPa": 90.1, "poisson_ratio": 0.28, "elastically_stable": true, "elastic_constants_GPa": {"C11": 117, "C12": 37.9, "C13": 54.3, "C33": 86.9, "C44": 44.4}, "density_g_per_cm3": 4.94, "hydrostatic_bulk_modulus_GPa": 67.8, "bulk_modulus_bounds_GPa": [67.8, 68.1], "shear_modulus_bounds_GPa": [33.3, 37.2], "universal_anisotropy_index": 0.59, "bulk_over_shear_modulus": 1.93, "young_moduli_along_x_y_z_GPa": [82.5, 82.5, 48.7], "linear_compressibilities_along_x_y_z_per_TPa": [4.33, 4.33, 6.1], "longitudinal_sound_speed_km_per_s": 4.82, "transverse_sound_speed_km_per_s": 2.67, "mean_sound_speed_km_per_s": 2.98, "debye_temperature_K": 318, "minimum_lattice_thermal_conductivity_W_per_m_K": 0.73}, "measured": ["Measured: density 5.162 g/cm³ (hexagonal, single crystal, 100 K, calculated from X-ray cell)."], "structure": {"cell": {"a": 10.135, "c": 5.831}, "sites": [["Na", "2a", 0, 0, 0], ["Sm", "6c", 0.1298, 0.361, 0.2769], ["Ge", "2b", "1/3", "2/3", 0.8605], ["S", "2b", "1/3", "2/3", 0.4856], ["S", "6c", 0.0951, 0.2595, 0.7474], ["S", "6c", 0.1046, 0.5849, 0.017]], "relaxed_in": "r²SCAN", "starting_structure": "a calculated one from the Materials Project"}, "ground_state": {"method": "r²SCAN", "program": "our DFT code", "energy_above_hull_meV_per_atom": 18, "magnetic_order_without_4f_moments": "none"}, "run_times": {"this_property": ["Our DFT code, r²SCAN relaxation in a fixed cell for the elastic constants, 5 runs (24 atoms, 45 k-points): from 21 s (3 steps) to 79 s (5 steps) on 16 vCPUs (AMD EPYC), summing to 4.1 min."]}}